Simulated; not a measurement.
{"material": "amorphous SiO₂/largely crystalline HfO₂ with an oxide layer of 50% Mo and 50% Yb", "family": "dipole layers between amorphous silica and largely crystalline hafnia", "design": {"dopant": "Yb", "codopant": "Mo", "share": 50}, "added_cations_1e14_per_cm2": {"Mo": 3.63, "Yb": 3.63}, "method": "Learned potentials made this structure. NEP89 quenched the two films, and PET-MAD relaxed them, and then, with every mass set to 25 u, melted the middle of the stack at 5000 K, held it at 3200 K for 4.5 ps, cooled it to 1400 K in 9 ps and then to 100 K, and relaxed it. r²SCAN in VASP at 420 eV (PAW, Γ point, dipole correction) then relaxed it for up to 12 steps, towards 0.12 eV/Å. Atoms tagged 0 stayed where the potentials put them, and those tagged 2 moved as one body. A threshold shift is the vacuum step of a blank, which is the same stack with a layer of HfO₂, less this stack's. The learned potential is poor for open 4f shells, so it melted Lu in place of Yb, and only the DFT relaxation tells the two apart. There Yb is trivalent, with its 4f electrons held in the core, so their levels are left out of the gap. Our DFT code has no PAW file of Eu, Gd or Yb with 4f in the core, so VASP calculated these cells. The undoped ones are our DFT code's.", "check_against_measurements": "This method missed its check: for six elements, differences between mean shifts were 0.32 V off, where 0.25 was allowed and predicting no change gives 0.44. That supports a large change's direction, and not its size. The other quantities are unchecked. No measured shift was compared for Mo. No measured shift was compared for Yb.", "limits": "There is no silicon channel, gate metal or fixed charge, and the layer was put at the interface by hand. The potentials have no explicit long-range electrostatics. PET-MAD's energies favour large dipoles more than r²SCAN's do, so it probably exaggerates differences between layers. The slab's free faces can set its gap. The melt's height is fixed by an assumed volume for each oxide, which the added thickness mostly repeats.", "note": "This is one small glass. Its step scatters from glass to glass by 0.6 to 1.2 V, depending on the layer, so only the mean of many is a prediction. A state's shares are of its weight inside VASP's PAW spheres, and another division would give other shares.", "zero_of_the_shifts": "The blank only adds HfO₂ to HfO₂, which should shift nothing, yet its vacuum step lies 0.26 ± 0.05 V from that of the stack with no layer, for an unknown cause. So the zero of these shifts is unsure by about that much, and those from the blank were mostly more negative than the measured ones. This layer's mean shift is negative from the blank and positive from the stack with no layer, so the calculation doesn't show which way it moves a threshold.", "threshold_shift_of_all_cells_V": {"mean": -0.118, "standard_error": 0.078, "cells": 128, "mean_from_the_stack_with_no_layer": 0.147}, "r2SCAN": {"vacuum_step_hafnia_less_silica_eV": -1.827, "slab_gap_eV": 2.129, "highest_filled_state_shares": {"O": 0.93, "Si": 0.0, "Hf": 0.07, "Mo": 0.0, "Yb": 0.0}, "lowest_empty_state_shares": {"O": 0.23, "Si": 0.0, "Hf": 0.04, "Mo": 0.69, "Yb": 0.03}, "threshold_shift_V": 0.811, "largest_force_left_eV_per_angstrom": 0.119, "dopants": {"Mo": {"effective_coordination_number": 4.27, "oxygen_bond_angstrom": 1.817, "share_of_its_oxygens_on_Si": 0.06, "share_of_its_oxygens_on_Hf": 0.56}, "Yb": {"effective_coordination_number": 4.62, "oxygen_bond_angstrom": 2.175, "share_of_its_oxygens_on_Si": 0.37, "share_of_its_oxygens_on_Hf": 0.53}}, "Si_O_Si_bridges": 45, "oxygens_on_one_Si": 6, "O_O_bonds": 0}, "structure_from_the_learned_potentials": {"cell_angstrom": [10.5, 10.5, 30.0], "elements": "O Si O O O Si Si Si Si O O Si O O O O Si O O O O O O Si O Si O O O O O Si O O O O Si O O Si O O Si O Si Si O O O Si Si Si Si O Si Si O Si O O O Si Si O O O O O O O O O O Hf O O O Hf Hf Hf O O O Hf O O O O Hf Hf Hf Hf O Hf Hf O O O O O Hf Hf O O O Hf Hf Hf O O O O O O O Hf O O O O O O O Hf O O Hf Hf Hf O O Hf O O O O Hf O O O O O O Hf Mo O O O O Mo Yb O O Yb O Yb O O O O O O O O O O Yb Mo Mo O", "tags": "10011101111111000001100011010111011110101011100001010001110100000111000122221112212121111111212211222121222122221112111221121212211122112211221211111111111111111111111111", "positions_angstrom": [[4.586, 9.549, 11.93], [4.524, 10.298, 5.853], [1.972, 4.996, 6.399], [3.478, 0.152, 9.85], [1.595, 3.457, 10.165], [4.582, 2.99, 12.323], [3.104, 3.962, 6.97], [0.466, 3.174, 11.315], [5.866, 9.34, 10.942], [1.099, 8.735, 9.981], [6.862, 6.165, 13.061], [1.155, 9.05, 11.568], [3.763, 1.615, 12.145], [7.429, 2.736, 10.111], [4.598, 0.019, 7.491], [3.506, 0.895, 5.19], [0.924, 6.164, 6.865], [7.426, 4.479, 6.246], [9.435, 8.549, 8.563], [0.23, 1.587, 11.143], [6.434, 0.341, 10.79], [1.912, 10.171, 6.795], [0.801, 6.593, 8.434], [9.848, 1.529, 6.198], [1.975, 7.809, 12.238], [6.167, 6.538, 11.638], [3.828, 8.836, 5.629], [8.398, 1.18, 12.156], [4.62, 3.964, 6.302], [4.448, 3.665, 13.762], [2.446, 5.835, 10.593], [0.008, 7.644, 9.403], [3.237, 8.404, 8.148], [6.152, 2.581, 12.271], [9.62, 4.037, 11.277], [0.729, 0.309, 16.29], [3.498, 0.193, 11.49], [7.57, 10.186, 7.447], [4.559, 6.644, 11.704], [2.565, 8.672, 6.674], [10.154, 9.602, 11.962], [9.697, 3.078, 6.604], [7.108, 1.716, 11.328], [6.76, 8.047, 11.352], [2.936, 6.549, 11.944], [2.15, 1.126, 6.073], [9.974, 0.565, 7.511], [9.91, 5.659, 6.481], [6.497, 2.114, 6.834], [2.907, 4.388, 10.01], [7.138, 0.727, 6.263], [9.582, 0.478, 11.291], [8.919, 4.444, 6.952], [8.658, 4.427, 8.571], [4.135, 9.626, 8.776], [7.323, 4.226, 9.498], [5.384, 8.894, 9.465], [1.188, 4.821, 13.734], [6.092, 4.233, 8.449], [2.055, 10.295, 12.018], [2.488, 2.455, 6.969], [8.942, 10.105, 8.329], [6.124, 3.7, 6.905], [1.508, 7.546, 6.191], [8.492, 1.073, 5.418], [6.987, 5.444, 10.63], [8.911, 0.188, 9.837], [9.809, 6.95, 10.656], [3.309, 4.565, 8.435], [6.03, 0.002, 5.317], [0.724, 1.404, 5.341], [4.128, 3.876, 10.996], [3.714, 2.669, 22.992], [5.464, 3.786, 23.273], [0.217, 5.196, 22.791], [5.457, 5.156, 24.742], [5.496, 9.19, 21.198], [8.893, 7.931, 19.311], [7.213, 10.445, 20.685], [7.216, 1.203, 24.383], [7.214, 10.446, 22.801], [8.962, 9.068, 21.088], [1.962, 10.406, 24.755], [5.442, 6.691, 18.056], [7.211, 7.92, 22.984], [8.772, 3.968, 21.134], [2.446, 6.632, 20.683], [0.192, 7.134, 19.215], [3.828, 8.27, 20.523], [9.434, 0.083, 17.169], [9.206, 2.512, 19.878], [1.936, 2.728, 19.237], [3.702, 5.196, 22.791], [0.266, 4.125, 16.847], [8.967, 3.784, 23.276], [8.96, 5.159, 24.743], [0.581, 1.717, 20.265], [5.621, 3.996, 21.064], [8.969, 10.407, 24.753], [5.464, 10.407, 24.756], [5.461, 9.037, 23.283], [3.776, 5.083, 20.518], [3.711, 10.445, 22.799], [8.954, 6.451, 20.831], [0.216, 2.669, 22.994], [3.707, 6.448, 24.377], [1.964, 3.787, 23.28], [0.258, 10.289, 20.732], [0.215, 10.447, 22.795], [0.21, 7.921, 22.987], [5.468, 2.349, 24.802], [1.956, 7.6, 24.806], [8.946, 1.012, 21.131], [5.257, 6.554, 20.553], [3.939, 5.486, 18.556], [3.715, 1.2, 24.383], [0.252, 6.174, 16.622], [3.862, 3.095, 19.602], [1.127, 3.51, 12.79], [1.966, 2.349, 24.81], [5.462, 7.597, 24.805], [1.779, 2.911, 17.337], [4.577, 6.957, 14.372], [7.209, 6.45, 24.372], [5.482, 1.251, 20.669], [7.206, 5.195, 22.787], [7.246, 5.403, 20.619], [8.962, 9.037, 23.279], [0.216, 1.198, 24.383], [9.044, 3.8, 16.047], [10.064, 9.86, 18.9], [0.46, 5.741, 20.552], [7.218, 2.67, 22.989], [8.957, 7.599, 24.804], [7.326, 6.591, 18.869], [0.184, 4.214, 19.042], [1.96, 9.037, 23.28], [3.709, 7.92, 22.993], [1.653, 4.446, 15.252], [1.928, 4.104, 20.965], [1.96, 5.157, 24.753], [8.965, 2.35, 24.81], [6.591, 8.778, 14.083], [0.21, 6.451, 24.376], [9.673, 7.277, 15.719], [7.426, 1.568, 19.316], [7.596, 0.62, 16.508], [2.579, 5.628, 13.268], [7.312, 9.427, 18.945], [5.686, 2.593, 19.548], [3.867, 5.011, 15.125], [7.067, 3.923, 18.996], [5.457, 2.036, 17.835], [7.571, 2.74, 17.031], [2.421, 0.651, 18.788], [9.0, 5.791, 12.097], [9.102, 8.41, 17.051], [10.363, 5.736, 13.731], [6.078, 8.117, 16.542], [3.882, 10.478, 16.422], [10.395, 8.368, 14.651], [2.045, 8.68, 17.46], [2.001, 9.269, 21.077], [9.502, 2.014, 17.862], [8.076, 6.603, 15.226], [4.516, 8.483, 18.669], [5.864, 10.055, 17.407], [6.248, 7.305, 14.819], [2.287, 10.323, 17.185], [5.56, 5.608, 16.33]]}, "structure_after_r2SCAN": {"cell_angstrom": [10.5, 10.5, 30.0], "elements": "O Si O O O Si Si Si Si O O Si O O O O Si O O O O O O Si O Si O O O O O Si O O O O Si O O Si O O Si O Si Si O O O Si Si Si Si O Si Si O Si O O O Si Si O O O O O O O O O O Hf O O O Hf Hf Hf O O O Hf O O O O Hf Hf Hf Hf O Hf Hf O O O O O Hf Hf O O O Hf Hf Hf O O O O O O O Hf O O O O O O O Hf O O Hf Hf Hf O O Hf O O O O Hf O O O O O O Hf Mo O O O O Mo Yb O O Yb O Yb O O O O O O O O O O Yb Mo Mo O", "tags": "10011101111111000001100011010111011110101011100001010001110100000111000122221112212121111111212211222121222122221112111221121212211122112211221211111111111111111111111111", "positions_angstrom": [[4.663, 9.501, 11.932], [4.524, 10.298, 5.853], [1.972, 4.996, 6.399], [3.5, 0.128, 9.884], [1.641, 3.372, 10.086], [4.649, 2.931, 12.287], [3.104, 3.962, 6.97], [0.585, 3.095, 11.298], [5.922, 9.308, 10.912], [1.095, 8.714, 10.001], [6.939, 6.081, 12.983], [1.201, 8.994, 11.591], [3.833, 1.55, 12.186], [7.487, 2.71, 10.091], [4.598, 0.019, 7.491], [3.506, 0.895, 5.19], [0.924, 6.164, 6.865], [7.426, 4.479, 6.246], [9.435, 8.549, 8.563], [0.312, 1.513, 11.174], [6.499, 0.304, 10.776], [1.912, 10.171, 6.795], [0.801, 6.593, 8.434], [9.848, 1.529, 6.198], [2.047, 7.736, 12.195], [6.259, 6.507, 11.556], [3.828, 8.836, 5.629], [8.459, 1.156, 12.158], [4.62, 3.964, 6.302], [4.535, 3.659, 13.698], [2.493, 5.736, 10.637], [-0.001, 7.63, 9.413], [3.237, 8.404, 8.148], [6.22, 2.533, 12.25], [9.763, 3.993, 11.381], [1.442, 0.012, 16.061], [3.552, 0.135, 11.523], [7.57, 10.186, 7.447], [4.655, 6.624, 11.644], [2.565, 8.672, 6.674], [10.204, 9.558, 12.012], [9.697, 3.078, 6.604], [7.18, 1.678, 11.301], [6.835, 8.016, 11.291], [3.048, 6.508, 11.927], [2.15, 1.126, 6.073], [9.974, 0.565, 7.511], [9.91, 5.659, 6.481], [6.497, 2.114, 6.834], [2.949, 4.315, 9.994], [7.138, 0.727, 6.263], [9.64, 0.427, 11.305], [8.919, 4.444, 6.952], [8.658, 4.427, 8.571], [4.135, 9.626, 8.776], [7.335, 4.196, 9.479], [5.397, 8.885, 9.444], [1.521, 4.673, 13.678], [6.092, 4.233, 8.449], [2.122, 10.216, 12.069], [2.488, 2.455, 6.969], [8.942, 10.105, 8.329], [6.124, 3.7, 6.905], [1.508, 7.546, 6.191], [8.492, 1.073, 5.418], [7.043, 5.403, 10.594], [8.96, 0.167, 9.852], [9.832, 6.911, 10.685], [3.309, 4.565, 8.435], [6.03, 0.002, 5.317], [0.724, 1.404, 5.341], [4.189, 3.777, 10.941], [4.442, 2.349, 22.749], [6.193, 3.465, 23.03], [0.946, 4.875, 22.548], [6.186, 4.836, 24.499], [6.217, 8.858, 20.979], [9.583, 7.61, 19.077], [7.936, 10.14, 20.475], [7.945, 0.882, 24.14], [7.943, 10.126, 22.558], [9.693, 8.742, 20.861], [2.692, 10.086, 24.512], [6.122, 6.426, 17.901], [7.94, 7.599, 22.741], [9.443, 3.612, 20.902], [3.165, 6.311, 20.486], [0.913, 6.871, 19.038], [4.519, 7.964, 20.349], [10.16, -0.277, 16.922], [9.943, 2.183, 19.649], [2.663, 2.398, 19.002], [4.431, 4.876, 22.548], [0.751, 3.727, 16.721], [9.696, 3.464, 23.033], [9.689, 4.839, 24.5], [1.303, 1.373, 20.003], [6.325, 3.678, 20.85], [9.698, 10.086, 24.51], [6.193, 10.087, 24.513], [6.19, 8.717, 23.04], [4.48, 4.77, 20.278], [4.44, 10.125, 22.556], [9.663, 6.11, 20.592], [0.945, 2.349, 22.751], [4.436, 6.127, 24.134], [2.693, 3.466, 23.037], [0.956, 9.963, 20.498], [0.944, 10.127, 22.552], [0.939, 7.601, 22.744], [6.196, 2.029, 24.559], [2.685, 7.28, 24.563], [9.683, 0.681, 20.895], [5.97, 6.215, 20.282], [4.582, 5.205, 18.32], [4.444, 0.88, 24.14], [0.534, 5.78, 16.544], [4.591, 2.779, 19.358], [1.417, 3.417, 12.689], [2.696, 2.029, 24.567], [6.191, 7.277, 24.562], [2.447, 2.694, 17.143], [4.797, 6.944, 14.466], [7.938, 6.13, 24.129], [6.24, 0.943, 20.506], [7.936, 4.875, 22.544], [7.96, 5.071, 20.383], [9.691, 8.717, 23.036], [0.945, 0.878, 24.14], [9.571, 3.475, 15.794], [10.746, 9.581, 18.666], [1.164, 5.438, 20.329], [7.947, 2.35, 22.746], [9.686, 7.279, 24.56], [8.034, 6.254, 18.65], [0.807, 3.894, 18.88], [2.689, 8.717, 23.037], [4.438, 7.6, 22.75], [2.009, 4.221, 15.154], [2.647, 3.783, 20.71], [2.69, 4.837, 24.51], [9.694, 2.03, 24.566], [6.757, 8.722, 14.028], [0.939, 6.131, 24.133], [10.211, 6.973, 15.473], [8.156, 1.261, 19.096], [8.307, 0.249, 16.352], [2.826, 5.611, 13.285], [7.984, 9.089, 18.788], [6.4, 2.264, 19.339], [4.174, 4.955, 15.171], [7.717, 3.603, 18.757], [6.148, 1.653, 17.637], [8.218, 2.337, 16.816], [3.164, 0.367, 18.53], [9.146, 5.747, 12.206], [9.702, 8.127, 16.869], [10.694, 5.594, 13.726], [6.771, 7.842, 16.461], [4.604, 10.158, 16.178], [11.181, 8.098, 14.644], [2.764, 8.361, 17.22], [2.713, 8.954, 20.854], [10.215, 1.75, 17.603], [8.581, 6.685, 14.732], [5.185, 8.184, 18.505], [6.55, 9.772, 17.245], [6.541, 7.179, 14.683], [3.007, 10.009, 16.935], [6.095, 5.458, 16.092]]}, "run_times": ["melt and quench of 2 cells with the learned potential PET-MAD, 64 runs (170 atoms): 2,215 to 4,688 s each on 4 vCPUs (AMD EPYC, Intel Xeon).", "r²SCAN relaxation in VASP, 128 runs (170 atoms): 1,305 to 7,396 s each on 16 vCPUs (AMD EPYC, Intel Xeon).", "HSE06 single point in VASP, 4 runs (170 atoms): 1,923 to 3,424 s each on 16 vCPUs (AMD EPYC, Intel Xeon)."]}